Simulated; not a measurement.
{"formula": "KLaTe2", "space_group": "R-3m", "property": "point defect", "of": {"defect": "La on K's site"}, "method": {"name": "HSE06 supercell at one k-point, with the atoms held where r²SCAN+rVV10 left them after a search in PBEsol, and corrected for its size", "program": "VASP 6.6.1, with our DFT code for the band gap and the permittivities, and pydefect 0.10.1 for the correction"}, "notes": ["Charges from +2 to 0 were calculated, in a supercell of 48 atoms whose images lie 12.7 Å apart. There, at one mean-value k-point, away from Γ, VASP relaxed nine defect structures with PBEsol, and then, with r²SCAN+rVV10, the best at each charge that the defect held. A relaxation stops, often at its first step in the second functional, once it is predicted to gain under 4 meV more in the first or 8 meV in the second, and that gain is counted. One that runs out of steps may have up to 50 meV left. The size correction (after Kumagai and Oba) uses a static permittivity of 7.5 to 13.7 by axis.", "Only the nearest neighbours are listed, so longer bonds may be left out.", "The remaining notes are on the crystal's structure and ground state.", "The gap in r²SCAN+rVV10 is typically 20 to 30% too narrow, by our tests.", "With spin–orbit coupling a gap in r²SCAN+rVV10 is usually too narrow, so it needn't be nearer the real one than the gap without."], "caution": "Some of these results are doubtful; see the notes after them.", "values": {"host_band_gap_eV": 2.2, "stable_charges": null, "transition_levels": [{"charges": "+2/0", "above_valence_band_eV": null, "below_conduction_band_eV": null}]}, "structure": {"cell": {"a": 4.686, "c": 24.219}, "sites": [["K", "3a", 0, 0, 0], ["La", "3b", 0, 0, 0.5], ["Te", "6c", 0, 0, 0.2402]], "relaxed_in": "r²SCAN+rVV10", "starting_structure": "a measured one from the Crystallography Open Database"}, "ground_state": {"method": "r²SCAN+rVV10", "program": "our DFT code", "energy_above_hull_meV_per_atom": 0, "magnetic_order": "none"}, "notes_on_the_results": {"notes": ["VASP then ran HSE06 on two of the defect's structures and on the perfect cell, with the atoms held. Those are the states that were stable in r²SCAN or might become so, with any other spin that lay lowest in PBEsol but that neither of the two could hold, and the hybrid hasn't tested any other charge. The valence-band top is the perfect cell's highest level, moved by r²SCAN's step from its k-point to the true top, and the gap of 2.2 eV is HSE06's by our DFT code. These values leave out spin–orbit coupling, which narrows the ground state's gap by 0.25 eV.", "The study in r²SCAN has these doubts. At a charge of +1 the electron settles on La, whose empty 4f levels r²SCAN puts too low, so that charge's energy and levels aren't settled. Whether a charge more negative than +1 is stable isn't known, since that turns on an energy that this method can't give. The hybrid ran only on its structures, so a level beside a charge of +1 isn't settled here either.", "As the Fermi level rises through the gap, the defect's charge seems to go from +2 to 0. (+2/0) isn't settled: at a charge of 0, a further electron may well be held like the one before it, but this method can't show by how much. It isn't known whether the defect can turn negative.", "Counting from the valence-band top, the study from r²SCAN+rVV10's energies, in the same gap, has (+2/+1) at 1.95 eV; (+1/0) not settled. That study's energy at a charge of +1 isn't plain r²SCAN's, whose self-interaction tends to spread a carrier. The trapped electron's energy is taken from its orbital, as calculated in the same structure without that carrier. Not all of that study's levels are settled.", "At a charge of +2, it has 6 Te at 3.31 Å, where K had 6 Te at 3.52 Å. At a charge of +1, with one unpaired electron and 41% of the atoms' spin on one La, it has 6 Te at 3.38 to 3.51 Å, where K had 6 Te at 3.52 Å.", "At a charge of +1, HSE06 leaves a force of 0.9 eV/Å, net of any in the perfect cell, on an atom, so that state might gain up to some tenths of an eV by relaxing.", "Where La has a partly filled d or f shell, its levels are less sure, since its structures and spins come from semilocal functionals, and a hybrid too can misplace such a shell. Much of the conduction-band bottom lies on La, whose 4f levels r²SCAN+rVV10 misplaces, so the defect's levels are less sure than usual."], "on_the_method": {"known_error": "This sort of defect wasn't checked systematically, but donors' levels deeper than 0.1 eV were 0.3 eV from measured ones on average, and anion vacancies' 0.5 eV."}}, "run_times": {"this_property": ["Our DFT code, r²SCAN single point, 2 runs (4 atoms): 5 s (64 k-points) and 7 s (256 k-points) on 4 vCPUs (AMD EPYC).", "Our DFT code, r²SCAN single point with band energies, 2 runs (4 atoms, 64 k-points): 5 s (bands at 13 k-points) and 7 s (bands at 48 k-points) on 4 vCPUs (AMD EPYC).", "Our DFT code, HSE06 single point with band energies (4 atoms, 64 k-points, bands at 1 k-point): 24 s on 16 vCPUs (AMD EPYC).", "Our DFT code, r²SCAN single point with band energies (4 atoms, 108 k-points, bands at 4 k-points): 6 s on 4 vCPUs (AMD EPYC).", "Our DFT code, r²SCAN DFPT Γ-point phonons, permittivity and Born charges with their ground state (4 atoms, 108 k-points, further k-points of its own for the field's response): 29 s on 4 vCPUs (AMD EPYC).", "pydefect, finite-size charge corrections, 11 runs: 2 to 3 s each on 4 vCPUs, summing to 28 s.", "Its runs, timed or not, include those on the perfect crystal, and the semilocal search for the defect's structures."]}}